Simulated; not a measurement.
{"formula": "TiGe2O6", "space_group": "C2/c", "property": "point defect", "of": {"defect": "Sb on Ge's site"}, "method": {"name": "r²SCAN supercell at one k-point, searched from several starting structures in PBEsol, corrected for its size, and set against HSE06's band edges", "program": "VASP 6.6.1, with our DFT code for the band edges and the permittivity, and pydefect 0.10.1 for the correction", "known_error": "Twenty donors' levels were 0.15 eV from measured ones on average, but the seven deeper than 0.1 eV were 0.4 off and the worst 1.4; formation energies were 0.5 eV off for Schottky and Frenkel pairs, nearly all in halides, and a like calculation of neutral oxygen vacancies was 0.8 eV off."}, "notes": ["Charges from +1 to −1 were calculated, in a supercell of 72 atoms whose images lie 10.0 Å apart. There, at one mean-value k-point, away from Γ, VASP relaxed eleven defect structures with PBEsol, and then, with r²SCAN, the best at each charge that the defect held. A relaxation stops, often at its first step in the second functional, once it is predicted to gain under 4 meV more in the first or 8 meV in the second, and that gain is counted. One that runs out of steps may have up to 50 meV left. The size correction (after Kumagai and Oba) uses a static permittivity of 9.3 to 13.0 by axis.", "Only the nearest neighbours are listed, so longer bonds may be left out.", "The remaining notes are on the crystal's structure and ground state.", "In a wide-gap oxide of Ti, V, Nb, Ta, Mo or W, the gap in r²SCAN is typically 0 to 15% below the measured edge of absorption, by our tests."], "caution": "Some of these results are doubtful; see the notes after them.", "structure": {"cell": {"a": 9.968, "b": 8.89, "c": 5.554, "beta": 109.84}, "sites": [["Ti", "4e", 0, 0.1019, 0.25], ["Ge", "8f", 0.2049, 0.4139, 0.2571], ["O", "8f", 0.1075, 0.0681, 0.6252], ["O", "8f", 0.1346, 0.4768, 0.9442], ["O", "8f", 0.1418, 0.23, 0.2448]], "relaxed_in": "r²SCAN", "starting_structure": "a calculated one from the Alexandria database"}, "values": {"stable_charges": null, "transition_levels": null}, "ground_state": {"method": "r²SCAN", "program": "our DFT code", "energy_above_hull_meV_per_atom": 51, "magnetic_order": "none"}, "notes_on_the_results": {"notes": ["The band edges are HSE06's, by our DFT code, 5.1 eV apart. Aligned by the mean electrostatic potential, HSE06's valence-band top lies 0.80 eV below r²SCAN's, and its conduction-band bottom 0.53 eV above r²SCAN's, whose gap is 3.80 eV with the supercell's settings. Unless it is said below, a deep level stays put while those edges move, so its depth changes by that edge's shift.", "The defect's levels aren't settled, since at a charge of +1 and 0 the whole cell rearranged. Started from the same rearrangement, the perfect supercell gains nothing that matters in PBEsol, so the rearrangement is the defect's own, and reaches too far for this cell.", "The study goes on without counting those runs of the defect, so none of the numbers below is settled. As the Fermi level rises through the gap, the defect's charge goes from +1 to 0, then −1. (+1/0) lies 3.25 eV above the valence-band top and 1.88 eV below the conduction-band bottom: its electron traps itself on and around one Sb (one with 5 O neighbours). That comes from the closed shell's own orbital, counted from the band edge, which avoids the self-interaction that spreads such a carrier. This level moves with that edge, so HSE06's shift is no part of its depth. In our tests an electron that spreads this far over its neighbours came out up to 1 eV deeper than in HSE06, where that charge often wasn't stable. (0/−1) isn't settled: it comes out 3.72 eV above the valence-band top and 1.41 eV below the conduction-band bottom, but would move towards the trapped electron's level by as much as that one is too deep. The crossing (+1/−1) doesn't depend on that, and lies 3.48 eV above the valence-band top.", "At a charge of +1, it has 4 O at 1.84 to 1.91 Å, where Ge had 4 O at 1.73 to 1.77 Å, and lies 0.4 Å off the site. At a charge of −1, it has 4 O at 1.97 to 2.22 Å, where Ge had 4 O at 1.73 to 1.77 Å, and lies 0.5 Å off the site, and one O atom has moved 0.9 Å off its site. At a charge of 0 the defect has the trapped electron. 28% of its orbital is on one Sb, with 35% in all on two O and 8% on one Ti nearby. The Sb's 5 bonds to O, of 1.84 to 2.35 Å, lengthen by between 0.03 and 1.27 Å. At one O, the angle between its two bonds closes from 128° to 117°. A bond breaks between one O and one Sb, which part from 2.35 to 3.62 Å. A bond breaks between one Ge and one O, which part from 2.14 to 2.92 Å.", "Formation energy, not settled: 0.60 eV with the Fermi level in mid-gap (−1.96 eV at the valence-band top and −0.12 eV at the conduction-band bottom), under the conditions of growth that favour the defect most, with chemical potentials, counted from the elements at 0 K, of −2.30 eV for Sb and −3.25 eV for Ge, in equilibrium with solid GeO₂ from the Materials Project and solid SbO₂ from the Materials Project. Where the energy is below zero, the defect would form until it had moved the Fermi level. These energies put the crystal 51 meV per atom above its competing phases of other formulas, so it is taken as level with them, which narrows the chemical potentials' range or fixes them.", "At a charge of 0 the defect can capture a hole from the valence-band top, which frees 3.25 eV. Its luminescence isn't settled, since its levels aren't, so these numbers are only for information. The atoms then move, by 17.0 amu^½ Å in mass-weighted distance, and give 1.17 eV to phonons, so the emission peaks at 2.08 eV. Of that relaxation, 0.38 eV is the correction for the cell's size, mostly for the ions' polarisation beyond it. The motion and its forces are only those within the cell. By the forces that set off that motion, the phonons' mean energy is 74 meV, and so the Huang–Rhys factor is 16. That makes the band 0.69 eV wide at half its height in the cold, and 0.73 eV at 300 K. The two states' parabolas cross 0.93 eV up, which is the classical barrier to capture without light. Any error in HSE06's gap passes into these energies.", "At a charge of +1, 0 and −1 at least one starting structure didn't settle, or rearranged the whole cell, and is left out.", "These further numbers aren't settled. States at a charge of +1 and 0 aren't counted, since the whole cell rearranged. If they are counted, then by r²SCAN's own states, at +1, 0 and −1, without the trapped one, (+1/−1) lies 1.41 eV below the conduction-band bottom, and the uncounted state at a charge of 0 misses being stable by 0.20 eV. The formation energy in mid-gap is then 0.13 eV, under the conditions of growth that favour the defect most."]}, "run_times": {"this_property": ["Our DFT code, r²SCAN single point (18 atoms, 36 k-points): 8 s on 4 vCPUs (AMD EPYC).", "Our DFT code, HSE06 single point with band energies (18 atoms, 30 k-points, bands at 3 k-points): 69 s on 16 vCPUs (AMD EPYC).", "Our DFT code, r²SCAN single point with band energies (18 atoms, 90 k-points, bands at 4 k-points): 14 s on 4 vCPUs (AMD EPYC).", "Our DFT code, r²SCAN DFPT Γ-point phonons, permittivity and Born charges with their ground state (18 atoms, 36 k-points, further k-points of its own for the field's response): 34 s on 16 vCPUs (AMD EPYC).", "pydefect, finite-size charge corrections, 17 runs: 2 to 4 s each on 4 vCPUs (AMD EPYC), summing to 42 s.", "Its runs, timed or not, include those on the perfect crystal, and any on an element, but not those behind its hull of competing phases."]}}